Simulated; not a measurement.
{"material": "I4/mmm La₂BiO₂(101) on P4/mmm CoPt(100)", "family": "joints between two conductors", "design": {"substrate": "CoPt", "film": "La2BiO2", "fit": 1}, "method": "One abrupt interface between two stoichiometric slabs in vacuum, at 0 K, with the film strained to the substrate. Indices are on the axes of each space group's standard setting. Each crystal was relaxed beforehand in r²SCAN+rVV10 in VASP. The learned potential PET-MAD ranked its faces and endings, and with D3 chose the arrangement, and but for magnetic metals and some other magnets set the film's thinning and inner displacements and each slab's far face, which DFT holds as they are. r²SCAN+rVV10 in our DFT code (PAW, 480 eV, dipole correction) relaxed up to 6 Å on each side of the interface, and the same atoms of each slab alone, for up to three pairs of endings. The values are those of the pair with the highest work of separation less the cost of its two cuts, which is the potential's less what the bare slabs gain in DFT.", "check_against_measurements": {"summary": "The works were compared with published values for 30 pairs. The 6 pairs of solid elements, whose values rest on estimated surface energies, were 0.27 J/m² off (root mean square), but the 24 of a metal on a carbide, nitride or boride, mostly measured as liquid drops and then raised by 28% (the median by which the solid metals' calculated surface energies exceed their liquids' measured surface tensions), were 1.3 J/m² too high on average, and their differences hardly beat predicting none (1.15 against 1.26 J/m²). The work functions of 41 faces, nearly all of elements, were 0.31 eV off, and 0.11 eV too low on average. Works between other compounds, and the distance, are unchecked. About a fifth of the library was added after this comparison: most of its magnets, ordered alloys and semimetals, every crystal of over 24 atoms, and those with Pr, Nd or a noble gas.", "properties": {"work of separation": {"bar": "missed, with an error in a change of 1.18 J/m², against a bar of 0.45 and 1.44 for predicting no change", "least_change_taken_as_resolved": "1.45 J/m²"}, "contact potential": {"bar": "missed, with an error in a change of 0.41 eV, against a bar of 0.30 and 0.82 for predicting no change", "least_change_taken_as_resolved": "0.45 eV"}}}, "warnings": ["Nothing tests how far the two crystals would react in time, or whether this interface could be grown. Other faces, endings or oxygen contents can give very different values."], "substrate": {"formula": "CoPt", "space_group": "P4/mmm", "lattice_lengths_A": [2.672, 2.672, 3.711], "face": "(100)", "cells_in_the_ending": 1, "outer_planes_before_relaxing": "Pt, Co at 1.3 Å, Pt at 2.7 Å", "on_the_relaxed_bare_face": "each element's outermost atom lies at a depth of 0.0 Å for Pt and 1.3 Å for Co", "bare_work_function_eV": 4.74}, "film": {"formula": "La2BiO2", "space_group": "I4/mmm", "lattice_lengths_A": [4.058, 4.058, 14.129], "face": "(101)", "cells_in_the_ending": 1, "outer_planes_before_relaxing": "Bi, O at 1.0 Å, La at 1.3 Å, La at 2.6 Å", "on_the_relaxed_bare_face": "each element's outermost atom lies at a depth of 0.0 Å for Bi, 0.1 Å for O and 0.3 Å for La", "note": "The lattice lengths are the unstrained crystal's, and the bare levels the strained film's.", "bare_work_function_eV": 3.34}, "fit": "2 cells of La₂BiO₂(101) on 6 of CoPt(100), with [11-1] along [012], in 59.5 Å² and 90 atoms; the film is strained by +4.7% and −4.7% in the plane and +0.5% along its normal", "values": {"work_of_separation_J_per_m2": 2.29, "shortest_distance_across_A": 2.56, "contact_potential_eV": -1.4}, "standard_errors": {"work_of_separation_J_per_m2": 0.21, "contact_potential_eV": 0.13, "shortest_distance_across_A": 0.26}, "definitions": {"work_of_separation_J_per_m2": "The energy to part the interface into two relaxed slabs, with the film still strained.", "shortest_distance_across_A": "The shortest distance between an atom of the substrate and one of the film.", "contact_potential_eV": "The film's work function less the substrate's, on the bare faces that join.", "standard_errors": "Rough allowances for tied endings, a field in a slab, charge in r²SCAN's bands or a semimetal's gap on the k-mesh. They aren't statistical, and leave out the method's own error."}, "search": ["the learned potential PET-MAD, with D3's dispersion, relaxed 32 placings of 4 pairs of endings, and has a work of separation of 2.61 J/m² for this one", "CoPt ends, before relaxing and in one cell of its face, in Pt, Co at 1.3 Å, Pt at 2.7 Å", "La₂BiO₂ ends, before relaxing and in one cell of its face, in Bi, O at 1.0 Å, La at 1.3 Å, La at 2.6 Å", "CoPt's (100) is (110) on the fcc-like axes that are often used for it", "the potential has no spin, and was given Ni in place of Co", "in the search, ferromagnetic CoPt kept its bulk's structure throughout"], "other_endings": ["in the same DFT with CoPt ending in Co, Pt at 1.3 Å, Co at 2.7 Å, which ranks 0.15 J/m² behind: contact potential −1.14 eV and work of separation 1.87 J/m², with a bare work function of 4.48 eV for CoPt and O–Co nearest across (its joined cell's furthest atom, of Bi, moved 0.55 Å)", "in the same DFT with CoPt ending in Co, Pt at 1.3 Å, Co at 2.7 Å and La₂BiO₂ ending in O, La at 0.3 Å, La at 1.6 Å, O at 2.0 Å, which ranks 0.42 J/m² behind: contact potential −2.33 eV and work of separation 1.63 J/m², with a bare work function of 4.48 eV for CoPt, a bare work function of 2.15 eV for La₂BiO₂ and O–Co nearest across (its joined cell's furthest atom, of O, moved 0.46 Å)", "another pair of endings ties with the first, in this ranking or in the potential's alone, so its values could have come first"], "bonding": "shortest distance across 2.56 Å (O–Pt, the film's atom first); contacts within 1.17 times their covalent radii and 0.7 Å of both atoms' shortest: Bi–Pt 13.4 per nm² at 2.64–3.09 Å, La–Pt 5.0 per nm² at 2.99–3.10 Å, Bi–Co 3.4 per nm² at 3.08–3.15 Å, La–Co 1.7 per nm² at 3.62 Å", "structure": {"cell_A": [[2.672, 7.422, 0.0], [-8.016, 0.0, 0.0], [0.0, 0.0, 38.4]], "symbols": "Co Pt Co Pt Co Pt Co Pt Co Pt Co Pt Co Pt Co Pt Co Pt Co Pt Co Pt Co Pt Co Pt Co Pt Co Pt Co Pt Co Pt Co Pt Co Pt Co Pt Co Pt Co Pt Co Pt Co Pt Co Pt Co Pt Co Pt Co Pt Co Pt Co Pt O La La O Bi O La La O Bi O La La O Bi O La La O Bi O La La O Bi O La La O Bi", "substrate_atoms": 60, "positions_from_the_learned_potential_A": [[-5.34, 0.0, 7.01], [-4.01, 1.86, 8.35], [-5.34, 0.0, 9.68], [-4.01, 1.86, 11.02], [-5.34, 0.0, 12.36], [-4.01, 1.86, 13.69], [-5.34, 0.0, 15.03], [-4.01, 1.86, 16.36], [-5.34, 0.0, 17.7], [-4.01, 1.86, 19.04], [-5.34, 3.71, 7.01], [-4.01, 5.57, 8.35], [-5.34, 3.71, 9.68], [-4.01, 5.57, 11.02], [-5.34, 3.71, 12.36], [-4.01, 5.57, 13.69], [-5.34, 3.71, 15.03], [-4.01, 5.57, 16.36], [-5.34, 3.71, 17.7], [-4.01, 5.57, 19.04], [-2.67, 0.0, 7.01], [-1.34, 1.86, 8.35], [-2.67, 0.0, 9.68], [-1.34, 1.86, 11.02], [-2.67, 0.0, 12.36], [-1.34, 1.86, 13.69], [-2.67, 0.0, 15.03], [-1.34, 1.86, 16.36], [-2.67, 0.0, 17.7], [-1.34, 1.86, 19.04], [-2.67, 3.71, 7.01], [-1.34, 5.57, 8.35], [-2.67, 3.71, 9.68], [-1.34, 5.57, 11.02], [-2.67, 3.71, 12.36], [-1.34, 5.57, 13.69], [-2.67, 3.71, 15.03], [-1.34, 5.57, 16.36], [-2.67, 3.71, 17.7], [-1.34, 5.57, 19.04], [0.0, 0.0, 7.01], [-6.68, 1.86, 8.35], [0.0, 0.0, 9.68], [-6.68, 1.86, 11.02], [0.0, 0.0, 12.36], [-6.68, 1.86, 13.69], [0.0, 0.0, 15.03], [-6.68, 1.86, 16.36], [0.0, 0.0, 17.7], [-6.68, 1.86, 19.04], [-0.0, 3.71, 7.01], [1.34, 5.57, 8.35], [-0.0, 3.71, 9.68], [1.34, 5.57, 11.02], [-0.0, 3.71, 12.36], [1.34, 5.57, 13.69], [-0.0, 3.71, 15.03], [1.34, 5.57, 16.36], [-0.0, 3.71, 17.7], [1.34, 5.57, 19.04], [-2.07, 7.34, 31.39], [-2.74, 0.94, 30.97], [-2.11, 5.59, 29.7], [-0.1, 6.76, 29.42], [-0.43, 2.82, 28.81], [-2.12, 6.16, 27.47], [-0.11, 7.34, 27.03], [-2.13, 4.32, 25.83], [-0.12, 5.49, 25.55], [-0.87, 1.48, 24.38], [-2.15, 4.98, 23.6], [-0.13, 6.02, 23.19], [-2.19, 3.4, 21.52], [-0.17, 4.33, 21.69], [-0.34, 0.06, 20.64], [1.93, 7.34, 31.39], [-6.75, 0.94, 30.97], [1.9, 5.59, 29.7], [-4.11, 6.76, 29.42], [-4.43, 2.82, 28.81], [1.88, 6.16, 27.47], [-4.12, 7.34, 27.03], [-6.14, 4.32, 25.79], [-4.15, 5.54, 25.59], [-4.28, 1.58, 24.3], [-6.11, 4.95, 23.56], [-4.12, 6.12, 23.28], [-6.09, 3.58, 21.33], [-4.09, 4.62, 21.55], [-4.98, 0.05, 20.65]], "relaxed_positions_A": [[-5.34, 0.0, 7.01], [-4.01, 1.86, 8.35], [-5.34, 0.0, 9.68], [-4.01, 1.86, 11.02], [-5.34, 0.0, 12.36], [-4.01, 1.86, 13.69], [-5.33, 0.01, 15.01], [-4.0, 1.92, 16.35], [-5.28, -0.02, 17.63], [-3.99, 1.95, 19.03], [-5.34, 3.71, 7.01], [-4.01, 5.57, 8.35], [-5.34, 3.71, 9.68], [-4.01, 5.57, 11.02], [-5.34, 3.71, 12.36], [-4.01, 5.57, 13.69], [-5.35, 3.71, 15.0], [-4.01, 5.56, 16.39], [-5.37, 3.71, 17.77], [-4.0, 5.65, 19.13], [-2.67, 0.0, 7.01], [-1.34, 1.86, 8.35], [-2.67, 0.0, 9.68], [-1.34, 1.86, 11.02], [-2.67, 0.0, 12.36], [-1.34, 1.86, 13.69], [-2.68, 0.01, 15.04], [-1.34, 1.89, 16.32], [-2.67, 0.03, 17.64], [-1.35, 1.95, 18.98], [-2.67, 3.71, 7.01], [-1.34, 5.57, 8.35], [-2.67, 3.71, 9.68], [-1.34, 5.57, 11.02], [-2.67, 3.71, 12.36], [-1.34, 5.57, 13.69], [-2.67, 3.73, 15.0], [-1.33, 5.54, 16.34], [-2.68, 3.76, 17.7], [-1.28, 5.53, 19.0], [0.0, 0.0, 7.01], [-6.68, 1.86, 8.35], [0.0, 0.0, 9.68], [-6.68, 1.86, 11.02], [0.0, 0.0, 12.36], [-6.68, 1.86, 13.69], [-0.01, -0.01, 15.03], [-6.67, 1.86, 16.37], [-0.04, -0.03, 17.58], [-6.69, 1.6, 19.14], [0.0, 3.71, 7.01], [1.34, 5.57, 8.35], [0.0, 3.71, 9.68], [1.34, 5.57, 11.02], [0.0, 3.71, 12.36], [1.34, 5.57, 13.69], [0.01, 3.7, 15.0], [1.33, 5.52, 16.33], [0.05, 3.68, 17.69], [1.33, 5.59, 19.0], [-2.08, 7.37, 31.38], [-2.74, 0.98, 30.97], [-2.12, 5.63, 29.7], [-0.11, 6.79, 29.42], [-0.43, 2.85, 28.8], [-2.13, 6.19, 27.47], [-0.12, 7.37, 27.03], [-2.14, 4.33, 25.87], [-0.12, 5.49, 25.55], [-0.88, 1.47, 24.43], [-2.17, 4.95, 23.6], [-0.12, 6.02, 23.2], [-2.2, 3.37, 21.6], [-0.18, 4.3, 21.71], [-0.53, 0.12, 20.69], [1.93, 7.37, 31.38], [-6.75, 0.98, 30.97], [1.89, 5.63, 29.7], [-4.12, 6.79, 29.42], [-4.44, 2.85, 28.8], [1.88, 6.19, 27.47], [-4.13, 7.37, 27.03], [-6.13, 4.35, 25.84], [-4.15, 5.56, 25.57], [-4.22, 1.64, 24.31], [-6.1, 4.91, 23.54], [-4.13, 6.12, 23.24], [-6.11, 3.59, 21.3], [-4.09, 4.64, 21.48], [-4.84, 0.07, 20.68]], "largest_force_eV_per_A": 0.085}, "run_times": ["structure search with the learned potential PET-MAD and D3 (90 atoms): 162 s on 16 vCPUs (AMD EPYC).", "r²SCAN+rVV10 relaxation of a slab in our DFT code, 7 runs (30 to 90 atoms): 59 to 3,730 s each on 16 vCPUs (AMD EPYC, Intel Xeon).", "r²SCAN+rVV10 single point of a slab in our DFT code, 7 runs (30 to 90 atoms): 22 to 2,188 s each on 16 vCPUs (AMD EPYC, Intel Xeon)."]}